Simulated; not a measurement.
{"subject": "a clean grain boundary", "material": "Ir (fcc)", "boundary": "Σ57 (871)[-111] symmetric tilt boundary", "method": "Plane-wave PAW DFT in our DFT code, at 0 K, without vibrations or spin–orbit coupling. The cell is a periodic bicrystal of 132 atoms, with two equivalent boundaries about 12 Å apart. r²SCAN relaxed its atoms (to 0.01 eV/Å, from a shaken start in place of the program's test for saddles) and its third vector, with the other two held at r²SCAN's bulk lattice. The boundary's energy is the bicrystal's excess over the perfect crystal, on the same k-points in the plane. The work of separation is the energy to part one boundary into two faces in the same repeat, so it has no plastic work and no larger reconstruction. The faces are as the cut leaves them, and may keep part of the boundary. r²SCAN relaxed the faces on a coarser mesh, and their energy is on the bicrystal's. The values in PBEsol and RPBE are single points on r²SCAN's structures, scaled evenly to each method's own bulk volume. The bicrystal's mesh has 48 k-points, a Gaussian smearing of 0.15 eV is extrapolated to none, and the smooth cutoff's middle is 570 eV in r²SCAN, 450 eV in PBEsol and 450 eV in RPBE. The search for lower electronic states was on for these energies.", "search": "Potentials only proposed the structures. 1,231 trials, many with annealing, varied the grains' slide and the boundary's number of atoms, in one coincidence cell alone. Most ran on the learned potential NEP89, and the learned potential PET-MAD ranked the best. The first two searches, which were independent, ended on the same energy. r²SCAN relaxed 3 candidates, and this is the lowest that ended soundly, or the simplest within 0.003 J/m² plus 0.7% of it. The cut is the weakest that the potential found among 119 flat and wavy ones, with the two weakest compared in r²SCAN.", "lab_check": "This sort missed its lab check, of clean boundaries in metals. The median of three of our higher-energy boundaries stood for a polycrystal. The energies were measured hot, and ours are at 0 K. Works of separation are unchecked.", "our_tests": "These are of samples from all our crystals. Of 62 boundaries searched again, about three times as long and from other seeds, 4 fell by 3 to 5% in energy and no other by over 1%. In 30, grains 1.7 times as thick changed the energy by 1.3% on average (at most 6.5%), and the excess volume by 0.03 Å (10% of its mean). Relaxing 13 again, with no symmetry and the program's own tolerances and test for saddles, left 12 within 0.5%, while one grain of the other transformed. On six, VASP's r²SCAN was within 3% of our DFT code's in the work of separation, and in the energy within 4%, or 0.003 J/m² for a twin of 0.02.", "geometry": {"relation": "The upper grain is the lower one turned by 180° about the boundary's normal.", "disorientation_deg": 13.2, "lower_grain's_directions": {"x": "[-111]", "y": "[2-35]"}, "r²SCAN_lattice_constants_A": [3.845, 3.845, 3.845], "in_series": ["symmetric tilt about [-111], at 13.2° (the tilt angle, which is 0° on (110))"]}, "boundary_energy_J_m2": {"r²SCAN": 1.63, "PBEsol": 1.741, "RPBE": 1.48}, "work_of_separation_J_m2": {"r²SCAN": 4.72, "PBEsol": 5.04, "RPBE": 3.84}, "agreement": "The methods agree on the sign of the boundary's energy, and span 16% of r²SCAN's value. The methods agree on the sign of the work of separation, and span 25% of r²SCAN's value.", "r²SCAN_form": {"about": "A bond joins atoms within 3.28 Å. An atom is disturbed if its nearest shells, of twelve or more atoms, lie, as a root mean square, over a tenth of the shortest bond from their places in either grain. A hole's radius is the distance from its middle to the nearest nucleus. Counts are for one boundary.", "excess_volume_A3_per_A2": 0.3, "repeat_in_coincidence_cells": 1, "repeat's_area_A2": 78.9, "the_boundary's_plane_is": "a mirror", "disturbed_atoms_per_nm2": 25.3, "net_bonds_missing_per_nm2": 15.2, "bonds_cut_in_separation_per_nm2": 53.2, "shortest_distances_A": {"bicrystal": {"Ir–Ir": 2.48}, "bulk": {"Ir–Ir": 2.72}}, "roomiest_hole's_radius_A": {"bicrystal": 2.2, "bulk": 1.92}}, "r²SCAN_sites": {"about": "The 12 most disturbed of the boundary's unlike sites, and then the bulk's.", "columns": ["element", "height_over_the_boundary_A", "in_each_repeat", "bonds", "shortest_bond_A", "mean_bond_A", "voronoi_volume_A3", "bader_charge_e"], "rows": [["Ir", 0.0, 1, 10, 2.67, 2.78, 17.3, 0.02], ["Ir", 0.0, 1, 9, 2.5, 2.66, 15.4, -0.03], ["Ir", 0.0, 1, 9, 2.5, 2.8, 17.0, 0.02], ["Ir", 0.0, 1, 11, 2.55, 2.67, 14.0, -0.02], ["Ir", 1.24, 2, 11, 2.48, 2.68, 14.2, -0.03], ["Ir", 0.0, 1, 13, 2.73, 2.89, 16.6, -0.03], ["Ir", 2.01, 2, 10, 2.59, 2.72, 15.7, 0.0], ["Ir", 2.48, 2, 10, 2.5, 2.65, 14.6, -0.02], ["Ir", 1.7, 2, 11, 2.68, 2.74, 15.2, 0.01], ["Ir", 2.59, 2, 11, 2.59, 2.69, 14.5, 0.01], ["Ir", 3.54, 2, 11, 2.65, 2.72, 15.1, 0.01], ["Ir", 0.0, 1, 12, 2.73, 2.79, 15.4, 0.0], ["Ir", "bulk", null, 12, 2.72, 2.72, 14.2, 0.0]]}, "r²SCAN_other_forms": [{"repeat_in_coincidence_cells": 1, "boundary_energy_J_m2": 1.644, "excess_volume_A3_per_A2": 0.32}, {"repeat_in_coincidence_cells": 1, "boundary_energy_J_m2": 1.66, "excess_volume_A3_per_A2": 0.34}], "r²SCAN_structure": {"about": "The relaxed bicrystal, in Cartesian Å. One boundary lies at z = 12.19, and the other at about 0.", "cell": [[6.66, 0.0, 0.0], [0.0, 11.851, 0.0], [0.0, 0.0, 24.372]], "atoms": ["Ir 5.03 0.96 0.00", "Ir 0.85 2.08 0.00", "Ir 0.85 11.43 0.00", "Ir 3.36 10.34 0.00", "Ir 1.09 6.92 0.00", "Ir 5.52 8.52 0.00", "Ir 3.31 5.31 0.00", "Ir 5.51 3.67 0.00", "Ir 3.31 2.90 1.24", "Ir 1.09 4.45 1.31", "Ir 5.54 6.04 1.34", "Ir 3.32 7.65 1.37", "Ir 1.13 9.22 1.46", "Ir 5.54 10.76 1.70", "Ir 3.35 0.43 2.01", "Ir 1.15 2.01 2.48", "Ir 5.55 3.56 2.59", "Ir 3.32 5.14 2.66", "Ir 1.11 6.73 2.72", "Ir 5.55 8.28 2.79", "Ir 3.32 9.81 2.98", "Ir 1.11 11.36 3.19", "Ir 5.56 1.07 3.54", "Ir 3.35 2.62 3.83", "Ir 1.11 4.20 3.97", "Ir 5.55 5.78 4.04", "Ir 3.33 7.34 4.13", "Ir 1.10 8.88 4.26", "Ir 5.54 10.43 4.42", "Ir 3.33 0.13 4.73", "Ir 1.11 1.71 5.06", "Ir 5.55 3.25 5.22", "Ir 3.34 4.83 5.35", "Ir 1.11 6.40 5.44", "Ir 5.54 7.95 5.54", "Ir 3.32 9.52 5.69", "Ir 1.10 11.07 5.94", "Ir 5.56 0.78 6.25", "Ir 3.34 2.34 6.49", "Ir 1.12 3.90 6.65", "Ir 5.55 5.45 6.75", "Ir 3.32 7.02 6.84", "Ir 1.11 8.60 6.96", "Ir 5.55 10.15 7.12", "Ir 3.33 11.72 7.46", "Ir 1.12 1.42 7.77", "Ir 5.56 2.97 7.93", "Ir 3.33 4.51 8.06", "Ir 1.11 6.07 8.15", "Ir 5.55 7.66 8.22", "Ir 3.31 9.23 8.36", "Ir 1.10 10.78 8.65", "Ir 5.55 0.49 8.99", "Ir 3.34 2.04 9.20", "Ir 1.11 3.57 9.40", "Ir 5.55 5.12 9.47", "Ir 3.34 6.71 9.52", "Ir 1.11 8.29 9.60", "Ir 5.51 9.84 9.71", "Ir 3.31 11.43 10.18", "Ir 1.12 1.09 10.49", "Ir 5.53 2.63 10.72", "Ir 3.34 4.20 10.82", "Ir 1.12 5.81 10.85", "Ir 5.57 7.40 10.87", "Ir 3.35 8.96 10.95", "Ir 5.81 9.77 12.19", "Ir 5.81 0.42 12.19", "Ir 3.30 1.51 12.19", "Ir 5.57 4.93 12.19", "Ir 1.14 3.33 12.19", "Ir 3.35 6.54 12.19", "Ir 1.15 8.18 12.19", "Ir 1.63 10.89 12.19", "Ir 3.35 8.96 13.43", "Ir 5.57 7.40 13.50", "Ir 1.12 5.81 13.52", "Ir 3.34 4.20 13.56", "Ir 5.53 2.63 13.65", "Ir 1.12 1.09 13.88", "Ir 3.31 11.43 14.19", "Ir 5.51 9.84 14.66", "Ir 1.11 8.29 14.77", "Ir 3.34 6.71 14.85", "Ir 5.55 5.12 14.90", "Ir 1.11 3.57 14.98", "Ir 3.34 2.04 15.17", "Ir 5.55 0.49 15.38", "Ir 1.10 10.78 15.72", "Ir 3.31 9.23 16.01", "Ir 5.55 7.66 16.15", "Ir 1.11 6.07 16.23", "Ir 3.33 4.51 16.31", "Ir 5.56 2.97 16.44", "Ir 1.12 1.42 16.61", "Ir 3.33 11.72 16.92", "Ir 5.55 10.15 17.25", "Ir 1.11 8.60 17.41", "Ir 3.32 7.02 17.54", "Ir 5.55 5.45 17.63", "Ir 1.12 3.90 17.73", "Ir 3.34 2.34 17.88", "Ir 5.56 0.78 18.12", "Ir 1.10 11.07 18.44", "Ir 3.32 9.52 18.68", "Ir 5.54 7.95 18.83", "Ir 1.11 6.40 18.93", "Ir 3.34 4.83 19.02", "Ir 5.55 3.25 19.15", "Ir 1.11 1.71 19.31", "Ir 3.33 0.13 19.64", "Ir 5.54 10.43 19.95", "Ir 1.10 8.88 20.11", "Ir 3.33 7.34 20.24", "Ir 5.55 5.78 20.33", "Ir 1.11 4.20 20.41", "Ir 3.35 2.62 20.55", "Ir 5.56 1.07 20.84", "Ir 1.11 11.36 21.18", "Ir 3.32 9.81 21.39", "Ir 5.55 8.28 21.58", "Ir 1.11 6.73 21.65", "Ir 3.32 5.14 21.71", "Ir 5.55 3.56 21.78", "Ir 1.15 2.01 21.90", "Ir 3.35 0.43 22.37", "Ir 5.54 10.76 22.68", "Ir 1.13 9.22 22.91", "Ir 3.32 7.65 23.00", "Ir 5.54 6.04 23.03", "Ir 1.09 4.45 23.06", "Ir 3.31 2.90 23.13"]}, "run_times": ["search for the boundary's low forms, on the learned potential NEP89 (in LAMMPS) and the learned potential PET-MAD, 2 runs: 629 to 769 s each on 16 vCPUs (AMD EPYC, Intel Xeon).", "r²SCAN relaxation of the bulk, in our DFT code (1 atoms): 14 s on 16 vCPUs (AMD EPYC).", "r²SCAN relaxation of one form of the boundary, with single points of it and of the perfect crystal, in our DFT code, 3 runs (132 atoms): 436 to 590 s each on 32 vCPUs (AMD EPYC).", "r²SCAN single points of the bicrystal and the perfect crystal, in our DFT code, 3 runs (132 atoms): 2,269 to 2,526 s each on 32 vCPUs (Intel Xeon).", "search for the weakest cut, on the learned potential PET-MAD (132 atoms): 156 s on 16 vCPUs (AMD EPYC).", "r²SCAN relaxation and single point of the cleaved cell, in our DFT code, 2 runs (132 atoms): 3,015 to 4,396 s each on 32 vCPUs (AMD EPYC, Intel Xeon).", "PBEsol relaxation of the bulk, in our DFT code (1 atoms): 16 s on 16 vCPUs (AMD EPYC).", "PBEsol single points of the bicrystal and the perfect crystal, in our DFT code (132 atoms): 629 s on 32 vCPUs (AMD EPYC).", "PBEsol single point of the cleaved cell, in our DFT code (132 atoms): 956 s on 32 vCPUs (AMD EPYC).", "RPBE relaxation of the bulk, in our DFT code (1 atoms): 12 s on 16 vCPUs (AMD EPYC).", "RPBE single points of the bicrystal and the perfect crystal, in our DFT code (132 atoms): 941 s on 32 vCPUs (Intel Xeon).", "RPBE single point of the cleaved cell, in our DFT code (132 atoms): 907 s on 32 vCPUs (AMD EPYC)."]}